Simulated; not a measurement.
{"conductor": "Mo (bcc)", "space_group": "Im-3m (229)", "shape": "a free-standing (100) film", "atoms_in_the_bare_cut's_repeat": "Mo11", "nominal_thickness_nm_at_r²SCAN's_lattice": 1.73, "series": ["The (100) films of Mo (bcc)", "Conductors' bare films of about 1.8 nm in thickness"], "about": "The ballistic conductance counts the channels that are open along the current, with the atoms at rest. It's the most that this perfect periodic structure could pass, with ideal contacts, and isn't a resistivity: a real line conducts far less once it's longer than a mean free path, and roughness can scatter its surface's states most.", "method": "Plane-wave PAW DFT in VASP, in r²SCAN, PBEsol, RPBE and PBEsol+SOC, at 450 eV, with the datasets Mo_pv, about 15 Å of vacuum and no dipole correction. The structure is r²SCAN's, and in PBEsol and RPBE it's scaled evenly to that method's own bulk volume, without being relaxed again. PBEsol+SOC adds spin–orbit coupling to PBEsol's converged potential, without further self-consistency. The self-consistent run, which gives the work function, has a Gaussian smearing of 0.06 eV, and k-points that span 60 Å or more. In its fixed potential we took the bands and their slopes at 968 k-points in r²SCAN, on a mesh that is 3 times as fine near the Fermi level. Our own script then continued each level linearly across its cell of that mesh, found the chemical potential at 300 K, and averaged the number of open channels over the electrons' energies. The bulk's values are calculated likewise, along the same direction. The nominal thickness is that of a layer that holds the conductor's atoms at the bulk's mean volume for an atom. The excess energy is at 0 K, over as much of the bulk crystal as its atoms make. 1 fΩ m² is 10⁻¹⁵ Ω m², and one quantum is 77.5 µS.", "structure_found_by": "It's a flat cut through the crystal. It keeps r²SCAN's bulk lattice along its plane, in the shortest repeat. PBEsol relaxed all its atoms, both as cut and from a shaken start with no symmetry. The shaken one ended no lower, to within 5 meV, so r²SCAN then relaxed the other. Longer repeats and other packings weren't searched, so it needn't be the lowest form, and a real film might reconstruct or break up. r²SCAN's relaxation has 0.1 eV of smearing, and k-points that span 40 Å or more. With those it also tried a start with parallel moments and one with mixed signs. No moment of 0.1 μB stayed that lowers the cell by 3 meV, so the final runs start with no spin.", "tests": "Our sums gave free electrons' exact conductance within 1% in one, two and three dimensions, but they can miscount at a node or a small gap, usually upwards, unless the mesh there is very fine. Several metals' bulk conductances are within about 1% of those that a second code, our DFT code, gave by another method, and CoSi's and CuAl2's within 3%. A finer mesh moved most tested bulks' by at most about 1%. In seven films, of Cu, Ru, Mo, NiAl, MoP, CoSi and NbAs, a cutoff of 600 eV, 5 Å more vacuum, denser k-points or a finer mesh for the bands moved r²SCAN's conductance by at most 1.1%, its excess energy by 0.4% and its work function by 0.03 eV (0.7%). ", "lab_check": "The conductance hasn't been checked against measurements. The work functions missed our check, on 24 clean faces of ten elements, in films of 1.5 nm or more, against Derry, Kern and Worth's recommended values (as arXiv:1902.07811 quotes them). On average r²SCAN's were 0.28 eV (5.9%) off, PBEsol's 0.20 eV (4.2%) and RPBE's 0.41 eV (8.7%), mostly too low, where our mark was 5%. Their changes between faces were 38 to 43% off, against a mark of 35%, though about 89% had the right sign.", "results": {"r²SCAN": {"ballistic_conductance_along": {"[001]": {"in_quanta_of_2e2_over_h_per_nm_of_width": 19.6, "per_area_of_the_cross_section_per_fOhm_m2": 0.873, "the_bulk's_per_fOhm_m2": 1.23, "over_the_bulk's": 0.709, "quanta_with_the_chemical_potential_shifted_by_eV": {"-0.2": 15.7, "-0.1": 17.2, "+0.1": 19.3, "+0.2": 21.1}, "conductivity_over_the_bulk's_if_all_states_had_one_lifetime": 0.412}, "[011]": {"in_quanta_of_2e2_over_h_per_nm_of_width": 19.7, "per_area_of_the_cross_section_per_fOhm_m2": 0.879, "the_bulk's_per_fOhm_m2": 1.15, "over_the_bulk's": 0.764, "quanta_with_the_chemical_potential_shifted_by_eV": {"-0.2": 16.5, "-0.1": 17.8, "+0.1": 19.2, "+0.2": 21.2}, "conductivity_over_the_bulk's_if_all_states_had_one_lifetime": 0.412}}, "density_of_states_at_the_chemical_potential_per_eV_and_atom_of_the_conductor": 0.751, "the_bulk's_density_of_states": 0.543, "work_function_eV": 3.77, "excess_energy_eV_per_atom": 0.395, "excess_energy_per_nominal_surface_J_m2": 3.5}, "PBEsol": {"lengths_scaled_by": 0.992, "ballistic_conductance_along": {"[001]": {"in_quanta_of_2e2_over_h_per_nm_of_width": 20.6, "per_area_of_the_cross_section_per_fOhm_m2": 0.928, "the_bulk's_per_fOhm_m2": 1.31, "over_the_bulk's": 0.707, "quanta_with_the_chemical_potential_shifted_by_eV": {"-0.2": 16.6, "-0.1": 18.1, "+0.1": 20.2, "+0.2": 22.0}, "conductivity_over_the_bulk's_if_all_states_had_one_lifetime": 0.422}, "[011]": {"in_quanta_of_2e2_over_h_per_nm_of_width": 20.9, "per_area_of_the_cross_section_per_fOhm_m2": 0.943, "the_bulk's_per_fOhm_m2": 1.23, "over_the_bulk's": 0.764, "quanta_with_the_chemical_potential_shifted_by_eV": {"-0.2": 17.6, "-0.1": 18.8, "+0.1": 20.3, "+0.2": 22.2}, "conductivity_over_the_bulk's_if_all_states_had_one_lifetime": 0.422}}, "density_of_states_at_the_chemical_potential_per_eV_and_atom_of_the_conductor": 0.786, "the_bulk's_density_of_states": 0.584, "work_function_eV": 3.97, "excess_energy_eV_per_atom": 0.397, "excess_energy_per_nominal_surface_J_m2": 3.57}, "RPBE": {"lengths_scaled_by": 1.0062, "ballistic_conductance_along": {"[001]": {"in_quanta_of_2e2_over_h_per_nm_of_width": 19.8, "per_area_of_the_cross_section_per_fOhm_m2": 0.878, "the_bulk's_per_fOhm_m2": 1.25, "over_the_bulk's": 0.704, "quanta_with_the_chemical_potential_shifted_by_eV": {"-0.2": 15.8, "-0.1": 17.2, "+0.1": 19.6, "+0.2": 21.8}, "conductivity_over_the_bulk's_if_all_states_had_one_lifetime": 0.415}, "[011]": {"in_quanta_of_2e2_over_h_per_nm_of_width": 20.0, "per_area_of_the_cross_section_per_fOhm_m2": 0.887, "the_bulk's_per_fOhm_m2": 1.17, "over_the_bulk's": 0.76, "quanta_with_the_chemical_potential_shifted_by_eV": {"-0.2": 16.7, "-0.1": 17.9, "+0.1": 19.6, "+0.2": 22.0}, "conductivity_over_the_bulk's_if_all_states_had_one_lifetime": 0.415}}, "density_of_states_at_the_chemical_potential_per_eV_and_atom_of_the_conductor": 0.817, "the_bulk's_density_of_states": 0.602, "work_function_eV": 3.66, "excess_energy_eV_per_atom": 0.346, "excess_energy_per_nominal_surface_J_m2": 3.02}, "PBEsol+SOC": {"lengths_scaled_by": 0.992, "ballistic_conductance_along": {"[001]": {"in_quanta_of_2e2_over_h_per_nm_of_width": 19.1, "per_area_of_the_cross_section_per_fOhm_m2": 0.858, "the_bulk's_per_fOhm_m2": 1.3, "over_the_bulk's": 0.662, "quanta_with_the_chemical_potential_shifted_by_eV": {"-0.2": 15.6, "-0.1": 16.7, "+0.1": 19.9, "+0.2": 21.4}, "conductivity_over_the_bulk's_if_all_states_had_one_lifetime": 0.386}, "[011]": {"in_quanta_of_2e2_over_h_per_nm_of_width": 19.4, "per_area_of_the_cross_section_per_fOhm_m2": 0.871, "the_bulk's_per_fOhm_m2": 1.22, "over_the_bulk's": 0.713, "quanta_with_the_chemical_potential_shifted_by_eV": {"-0.2": 16.3, "-0.1": 17.2, "+0.1": 19.9, "+0.2": 21.5}, "conductivity_over_the_bulk's_if_all_states_had_one_lifetime": 0.386}}, "density_of_states_at_the_chemical_potential_per_eV_and_atom_of_the_conductor": 0.779, "the_bulk's_density_of_states": 0.583}}, "agreement_on_the_conductance_per_area": {"[001]": {"range_across_methods_as_percent_of_their_mean": 8, "it_is": "below the bulk's in every method"}, "[011]": {"range_across_methods_as_percent_of_their_mean": 8, "it_is": "below the bulk's in every method"}}, "inside_the_film": {"about": "In r²SCAN. The shares of the conductance along [001] weigh each state by its projections on the atoms' spheres, which favour d orbitals.", "layers": 11, "spacings_of_the_top_layers_in_the_bulk_and_here_A": [[1.577, 1.377], [1.577, 1.629], [1.577, 1.551]], "percent_of_the_conductance_by_layer_from_the_top": [["Mo", 20.8], ["Mo", 4.7], ["Mo", 8.9], ["Mo", 5.2], ["Mo", 7.9], ["Mo", 5.2], ["Mo", 7.9], ["Mo", 5.2], ["Mo", 8.9], ["Mo", 4.7], ["Mo", 20.8]]}, "structure_in_r²SCAN": {"repeat_A": [[3.1541, 0.0, 0.0], [0.0, 3.1541, 0.0]], "currents'_directions": {"[001]": [1.0, 0.0, 0.0], "[011]": [0.707, -0.707, 0.0]}, "atoms_A": [["Mo", 0.0, 0.0, 7.679], ["Mo", 1.577, 1.577, 9.056], ["Mo", 0.0, 0.0, 10.685], ["Mo", 1.577, 1.577, 12.236], ["Mo", 0.0, 0.0, 13.829], ["Mo", 1.577, 1.577, 15.4], ["Mo", 0.0, 0.0, 16.971], ["Mo", 1.577, 1.577, 18.564], ["Mo", 0.0, 0.0, 20.115], ["Mo", 1.577, 1.577, 21.744], ["Mo", 0.0, 0.0, 23.121]]}, "run_times": ["r²SCAN relaxation of a bulk crystal, in VASP, 2 runs (1 atoms): 13 to 24 s each on 16 vCPUs (AMD EPYC).", "r²SCAN bands of a bulk crystal, in VASP (1 atoms): 185 s on 16 vCPUs (AMD EPYC).", "PBEsol relaxation of a bulk crystal, in VASP, 2 runs (1 atoms): 6 to 12 s each on 16 vCPUs (AMD EPYC).", "PBEsol bands of a bulk crystal, in VASP (1 atoms): 104 s on 16 vCPUs (AMD EPYC).", "RPBE relaxation of a bulk crystal, in VASP, 2 runs (1 atoms): 9 to 10 s each on 16 vCPUs (AMD EPYC).", "RPBE bands of a bulk crystal, in VASP (1 atoms): 79 s on 16 vCPUs (AMD EPYC).", "PBEsol bands with spin–orbit coupling of a bulk crystal, in VASP (1 atoms): 336 s on 16 vCPUs (AMD EPYC).", "PBEsol relaxation of a film, in VASP, 2 runs (11 atoms): 257 to 628 s each on 16 vCPUs (AMD EPYC, Intel Xeon).", "r²SCAN relaxation of a film, in VASP (11 atoms): 766 s on 16 vCPUs (Intel Xeon).", "r²SCAN single point of a film, in VASP, 2 runs (11 atoms): 823 to 1,270 s each on 16 vCPUs (AMD EPYC, Intel Xeon).", "r²SCAN bands of a film, in VASP (11 atoms): 12,454 s on 16 vCPUs (Intel Xeon).", "r²SCAN single point of a bulk crystal, in VASP (1 atoms): 25 s on 16 vCPUs (Intel Xeon).", "PBEsol bands of a film, in VASP (11 atoms): 3,981 s on 16 vCPUs (AMD EPYC).", "PBEsol single point of a bulk crystal, in VASP (1 atoms): 27 s on 16 vCPUs (Intel Xeon).", "RPBE bands of a film, in VASP (11 atoms): 3,294 s on 16 vCPUs (Intel Xeon).", "RPBE single point of a bulk crystal, in VASP (1 atoms): 15 s on 16 vCPUs (AMD EPYC).", "PBEsol bands with spin–orbit coupling of a film, in VASP (11 atoms): 15,592 s on 16 vCPUs (AMD EPYC)."]}